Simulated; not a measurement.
{"formula": "Ra2CdOsO6", "space_group": "Fm-3m", "property": "band gap", "method": {"name": "HSE06, without phonons or spin–orbit coupling", "program": "dft", "known_error": "In our one test on a magnet of a 4d or 5d metal HSE06's gap was about 2 eV wider than the measured one, and in 44 magnetic insulators of 3d metals it missed by 0.7 eV on average."}, "notes": ["Whether the gap is direct is judged in the zone of the magnetic cell, which is twice as large as the crystal's primitive cell and folds its bands.", "HSE06 with spin–orbit coupling isn't set up here for magnets.", "Spin–orbit coupling, which is left out, may change this gap.", "The remaining notes are on the crystal's structure and ground state.", "Nearly all the compounds of Ra from which the hull is built are copies of like elements' compounds, so a missing competing phase is likelier than usual.", "Without a U, r²SCAN can turn an insulating oxide or halide with moments into a metal.", "The magnetic orders were compared without spin–orbit coupling, which is strong on Os, and can change which is lowest.", "r²SCAN can give a metal moments that are too large, or that the real one lacks, and can choose the wrong order."], "caution": "Some of these results are doubtful; see the notes after them.", "structure": {"cell": {"a": 8.424}, "sites": [["Ra", "8c", 0.25, 0.25, 0.25], ["Cd", "4a", 0, 0, 0], ["Os", "4b", 0.5, 0.5, 0.5], ["O", "24e", 0.271, 0, 0]], "relaxed_in": "r²SCAN", "starting_structure": "a guess, made by putting other elements into another crystal's structure, with its cell estimated from like compounds, by learned potentials and a fit to DFT's volumes"}, "values": {"band_gap_eV": 1.07, "gap_type": "indirect, but nearly direct", "least_direct_gap_eV": 1.08, "band_gap_with_spin_orbit_eV": null}, "ground_state": {"method": "r²SCAN", "program": "dft", "energy_above_hull_meV_per_atom": 0, "band_gap_eV": 0.0, "band_gap_with_spin_orbit_eV": 0.0, "magnetic_order": "antiferromagnetic", "kind_of_order_is_decided_in_this_method": false}, "notes_on_the_results": {"notes": ["HSE06's state is the lower of two that were found with the d or f orbitals filled differently, by 22 meV per atom.", "HSE06 can hold up moments and open a false gap in a compound of a 4d or 5d metal that is really a metal, as many ruthenates and molybdates are.", "The structure was relaxed as a metal's, since r²SCAN leaves it no gap.", "The remaining notes are on the crystal's structure and ground state.", "The magnetic order is undecided, since the lowest states are too close to rank with confidence.", "The Os ions lie on a symmetry axis and, by a rough count from the net moment, may have their d level partly filled. Uniform strains that split it led to no clearly lower state, but no run started from a Jahn–Teller distortion that alternates from ion to ion. So r²SCAN could have missed a gap that needs such a distortion, or an order of the orbitals or charges.", "In its magnetic order, a distortion shifts atoms by up to 0.01 Å, which is averaged out in the structure that is given."]}, "run_times": {"this_property": ["HSE06 single point with band energies (20 atoms, 16 k-points, bands at 5 k-points, spin-polarised): 6.6 min on 32 vCPUs (Intel Xeon).", "PBEsol+U single point, 6 runs (20 atoms, 16 k-points, spin-polarised): 21 to 36 s each on 4 vCPUs (Intel Xeon), summing to 3.0 min.", "PBEsol+U search for the lowest filling of the orbitals (20 atoms, 16 k-points, spin-polarised, light settings): 6.7 min on 4 vCPUs (Intel Xeon).", "HSE06 single point with band energies (20 atoms, 16 k-points, bands at 5 k-points, spin-polarised): 1.7 min on 32 vCPUs (Intel Xeon).", "Together these used 5.1 vCPU-hours."]}}